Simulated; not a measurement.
{"formula": "C12H8ClN3OS", "space_group": "P-1", "property": "refractive index and optical absorption", "method": {"name": "r²SCAN+rVV10 by independent particles, moved to HSE06's gap, without excitons, local fields, phonons or spin–orbit coupling", "program": "dft", "known_error": "In our tests on three crystals of molecules or rare-gas atoms the refractive index was 6 to 9% too high, partly because their relaxed cells are denser than the measured ones."}, "notes": ["Local fields, which are strong in a molecule or a molecular ion, would lower the index most along its bonds, and can halve the birefringence, though they hardly changed a carbonate's.", "The onsets rest on HSE06's gap, which is too narrow in such crystals, and leave out excitons, which lower a real edge and so take back much of that error, or reverse it. In our two tests, that gap lay 0.3 and 0.4 eV above the measured edge of absorption.", "Coordinates of k are in the reciprocal axes of the conventional cell.", "The remaining notes are on the crystal's structure and ground state.", "In a crystal of molecules, the gap in r²SCAN+rVV10 was typically 35 to 45% narrower than by G₀W₀ in our tests."], "structure": {"cell": {"a": 8.453, "b": 8.546, "c": 9.136, "alpha": 91.46, "beta": 89, "gamma": 116.31}, "sites": [["C", "2i", 0.0007, 0.3089, 0.2654], ["C", "2i", 0.0395, 0.4301, 0.8344], ["C", "2i", 0.086, 0.606, 0.7943], ["C", "2i", 0.1085, 0.8581, 0.1377], ["C", "2i", 0.1228, 0.87, 0.7296], ["C", "2i", 0.2713, 0.7157, 0.2597], ["C", "2i", 0.2757, 0.8822, 0.7867], ["C", "2i", 0.3157, 0.7764, 0.4028], ["C", "2i", 0.3719, 0.6538, 0.1771], ["C", "2i", 0.4375, 0.289, 0.6176], ["C", "2i", 0.4639, 0.7752, 0.4653], ["C", "2i", 0.482, 0.3509, 0.7603], ["H", "2i", 0.1108, 0.1474, 0.9802], ["H", "2i", 0.0993, 0.9754, 0.6896], ["H", "2i", 0.1369, 0.3654, 0.2976], ["H", "2i", 0.2357, 0.8247, 0.4652], ["H", "2i", 0.3343, 0.6064, 0.066], ["H", "2i", 0.4042, 0.9879, 0.8075], ["H", "2i", 0.403, 0.4011, 0.8216], ["H", "2i", 0.5021, 0.8224, 0.5766], ["O", "2i", 0.2557, 0.7228, 0.8269], ["N", "2i", 0.055, 0.2096, 0.9188], ["N", "2i", 0.1182, 0.7141, 0.1949], ["N", "2i", 0.1461, 0.385, 0.9049], ["S", "2i", 0.2652, 0.0643, 0.1374], ["Cl", "2i", 0.2512, 0.2909, 0.5417]], "relaxed_in": "r²SCAN+rVV10", "starting_structure": "a measured one from the Crystallography Open Database"}, "values": {"refractive_index_at_long_wavelengths": 1.84, "electronic_permittivity": 3.4, "refractive_index_at_589_nm": 1.91, "refractive_index_at_589_nm_by_polarisation": {"at 28° from c": 1.69, "at 52° from a": 1.98, "at 25° from b": 2.05}, "birefringence_at_long_wavelengths": 0.303, "birefringence_at_589_nm": 0.356, "abbe_number": 16, "onset_of_direct_absorption_at_1_per_μm_eV": 3.72, "onset_above_band_gap_eV": 0.05, "onset_of_direct_absorption_at_10_per_μm_eV": 3.72, "direct_absorption_at_589_nm_per_μm": 0, "efficiency_of_an_ideal_solar_cell_0.5_μm_thick_by_direct_absorption_percent": 0.5}, "ground_state": {"method": "r²SCAN+rVV10", "program": "dft", "energy_above_hull_meV_per_atom": 325, "magnetic_order": "none"}, "notes_on_the_results": {"notes": ["Every transition is moved up by 0.74 eV, which makes the least direct gap 3.72 eV, as in HSE06. The band gap in HSE06 is 3.67 eV, and without phonons nothing is absorbed between the two.", "The transition across r²SCAN+rVV10's least direct gap, at the zone-boundary point k = (0, 0.5, −0.5), is allowed: its Kane energy 2|p|²/m is 1.03 eV, as a mean over polarisations.", "Some polarisation reaches 1 per μm at 3.72 eV, and at 4.09 eV all of them do, a spread of 0.37 eV. The first polarisation lies at 8° from b and the last at 41° from a, 79° apart.", "Up to 11 eV, the mean ε₂, smoothed by 0.1 eV, has 5 peaks, of which the lowest in energy and the most prominent are 2.3 at 3.8 eV, 3.4 at 5.1 eV, 4.1 at 6.0 eV and 2.0 at 8.0 eV."]}, "run_times": {"this_property": ["HSE06 single point with band energies (52 atoms, 3×3×3 k-mesh, bands at 7 k-points): 43 s on 32 vCPUs (Intel Xeon).", "r²SCAN+rVV10 single point with independent-particle optics (52 atoms, 48 k-points, 226 bands, k·p interpolation between the k-points): 69 s on 16 vCPUs (Intel Xeon).", "r²SCAN+rVV10 single point with independent-particle optics (52 atoms, 48 k-points, 1 k-point for the optics, 76 empty bands): 57 s on 16 vCPUs (Intel Xeon).", "Together these used 57 vCPU-minutes."]}}